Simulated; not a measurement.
{"material": "amorphous Al₅₇Hf₄₃ oxide", "family": "amorphous high-κ oxides", "design": {"base": "Hf", "second": "Al", "second_percent": 57, "third": null, "third_percent": 0, "fourth": null, "fourth_percent": 0, "nitrogen": 0}, "nominal_atomic_percent": {"Al": 20.99, "Hf": 15.84, "O": 63.17}, "method": "One cell of this glass, which learned potentials quenched from the melt and DFT then relaxed. One cell's values scatter about the glass's. Springs kept the hot anions from pairing. So fast a quench leaves more disorder than a real glass has, and the composition may really crystallise or unmix. VASP then calculated the cells in r²SCAN+rVV10 at one k-point, without spin. A cell counts as relaxed if no force is over 0.15 eV/Å. A learned potential proposes how the ions follow a strain or a field, and directions in which it slides are pinned. That can leave one cell's modulus a fifth too high. The moduli are Voigt's averages, an upper bound. Neighbours are counted within 1.32 times the cation's usual distance to its three nearest anions, and their means are over the cations. The mean bond length averages each kind of bond's median. The formation energy is from the elements' crystals and molecules, whose runs had their own cutoff and k-meshes, with no correction. The electrons' responses are plain r²SCAN's. The spectrum is of independent electrons on a finer mesh, with the empty bands raised by HSE06's shift. Tauc's line is fitted where α is 30,000 to 200,000 per cm, and no gap is given where it ends well below the cells' lowest transitions. The index is at 633 nm, from ε∞ in a finite field, with that spectrum's dispersion.", "check_against_measurements": {"summary": "Against measurements on dense films and bulk glasses of oxides and oxynitrides, this method's mean error, and its root-mean-square error in a change, were: density 1% low and 5% (45 cases); Young's modulus 18% low and 21% (29 cases); index 1% high and 3% (34 cases); dielectric constant κ 3% low and 37% (76 cases); Tauc gap 13% low and 23% (31 cases, and 1 with no value). Over amorphous materials of all sorts, they were 1% high and 2% for 50 bond lengths, and 1% high and 13% for 53 coordination numbers. No formation energy or thermal conductivity was compared.", "properties": {"density": {"bar": "met", "least_change_taken_as_resolved": "12%"}, "Young's modulus": {"bar": "missed, with an error in a change of 21% (23% among films), against a bar of 11% and 64% for predicting no change", "least_change_taken_as_resolved": "26%"}, "refractive index": {"bar": "missed, with an error in a change of 4.1% among films, against a bar of 3.5% and 19% for predicting no change", "least_change_taken_as_resolved": "7%"}, "dielectric constant κ": {"bar": "missed, with an error in a change of 37% (45% among films), against a bar of 15% and 90% for predicting no change", "least_change_taken_as_resolved": "57%"}, "Tauc gap": {"bar": "missed, with an error in a change of 23%, against a bar of 9% and 39% for predicting no change", "least_change_taken_as_resolved": "26%"}, "mean bond length": {"bar": "missed, with an error in a change of 2.7% among films, against a bar of 2% and 22% for predicting no change", "least_change_taken_as_resolved": "4%"}, "mean coordination number": {"bar": "missed, with an error in a change of 13% (15% among films), against a bar of 10% and 69% for predicting no change", "least_change_taken_as_resolved": "17%"}}}, "atoms_in_the_cell": {"Al": 22, "Hf": 16, "O": 65}, "density_g_per_cm3": 6.456, "youngs_modulus_gpa": 192.453, "mean_coordination": 5.579, "mean_bond_length_angstrom": 1.971, "formation_energy_ev_per_atom": -3.443, "static_dielectric_constant": 14.031, "refractive_index": 1.894, "tauc_gap_ev": 5.756, "bulk_modulus_gpa": 155.984, "shear_modulus_gpa": 74.343, "electronic_dielectric_constant": 3.507, "hse06_gap_between_levels_at_gamma_ev": 5.357, "failures": [], "structure_from_the_learned_potential": {"cubic_cell_side_angstrom": 10.501, "positions_angstrom": {"Al": [[7.632, 6.787, 5.153], [3.768, 0.136, 4.483], [3.182, 7.007, 10.181], [9.568, 0.767, 10.093], [5.511, 5.511, 2.874], [8.832, 8.808, 2.03], [0.023, 10.328, 7.03], [0.722, 8.115, 1.069], [6.57, 8.575, 3.106], [10.085, 3.504, 0.09], [4.668, 2.846, 4.842], [9.946, 7.653, 7.033], [5.058, 8.405, 5.664], [6.554, 0.937, 10.036], [6.31, 7.218, 0.603], [4.406, 3.305, 8.981], [0.111, 1.42, 5.123], [8.478, 5.906, 9.128], [6.854, 4.345, 7.055], [1.318, 9.251, 9.089], [0.996, 9.097, 4.107], [3.773, 9.962, 10.395]], "Hf": [[5.063, 6.475, 7.943], [1.376, 5.502, 8.724], [7.179, 9.084, 8.39], [2.713, 5.882, 5.197], [4.483, 2.336, 1.812], [8.374, 1.358, 2.355], [7.454, 3.698, 4.268], [3.483, 7.864, 2.748], [8.839, 5.72, 2.012], [10.233, 4.855, 5.43], [1.423, 0.938, 1.798], [7.958, 10.412, 5.428], [4.446, 0.136, 7.53], [1.942, 4.903, 2.047], [7.029, 3.681, 0.089], [2.391, 2.643, 6.788]], "O": [[3.329, 3.915, 5.396], [6.765, 8.384, 5.048], [9.386, 6.814, 5.606], [7.751, 1.667, 4.291], [2.216, 7.82, 4.434], [0.065, 0.055, 8.825], [4.602, 1.447, 3.632], [1.383, 7.609, 9.888], [3.688, 5.783, 3.181], [2.694, 3.959, 8.279], [7.907, 3.394, 2.188], [6.414, 1.473, 1.222], [5.396, 10.188, 9.547], [4.829, 3.668, 0.281], [0.181, 4.013, 9.065], [4.408, 6.781, 5.849], [6.657, 5.617, 4.212], [3.777, 9.589, 5.953], [5.428, 8.493, 7.518], [2.513, 2.887, 2.151], [6.736, 5.549, 1.342], [8.628, 2.33, 10.482], [9.15, 4.815, 3.774], [5.359, 3.72, 3.21], [0.652, 3.065, 5.623], [8.768, 4.957, 0.11], [2.466, 5.383, 0.099], [0.791, 8.703, 7.393], [6.473, 0.115, 6.804], [7.957, 0.1, 9.391], [5.175, 4.494, 7.887], [7.851, 9.955, 3.307], [6.09, 3.305, 5.76], [9.563, 7.401, 1.002], [9.885, 6.485, 8.326], [10.375, 1.448, 3.279], [1.261, 5.685, 6.597], [2.248, 10.325, 3.546], [6.123, 2.383, 9.183], [3.462, 0.78, 0.995], [1.32, 9.789, 0.522], [10.296, 9.836, 5.151], [4.988, 6.738, 10.028], [3.004, 9.745, 8.829], [3.14, 6.684, 8.365], [7.05, 8.691, 1.288], [1.837, 7.038, 1.912], [1.364, 0.879, 6.432], [3.906, 1.502, 5.892], [0.426, 1.891, 0.392], [3.676, 8.455, 0.779], [8.427, 4.099, 6.07], [6.912, 6.2, 6.785], [0.091, 8.897, 2.644], [8.676, 8.98, 7.096], [3.68, 1.787, 8.356], [8.145, 7.385, 3.162], [9.283, 1.073, 6.373], [0.097, 4.485, 1.536], [1.21, 5.237, 3.97], [7.513, 4.497, 8.715], [7.382, 7.324, 9.449], [4.813, 9.207, 3.771], [5.425, 7.261, 2.398], [9.184, 10.442, 1.145]]}}, "structure_relaxed_by_dft": {"cubic_cell_side_angstrom": 10.491, "positions_angstrom": {"Al": [[7.626, 6.786, 5.13], [3.761, 0.136, 4.48], [3.18, 6.998, 10.17], [9.56, 0.769, 10.078], [5.503, 5.502, 2.867], [8.824, 8.798, 2.027], [0.022, 10.316, 7.02], [0.719, 8.103, 1.067], [6.56, 8.577, 3.103], [10.07, 3.505, 0.093], [4.657, 2.842, 4.833], [9.939, 7.647, 7.025], [5.058, 8.393, 5.669], [6.557, 0.937, 10.031], [6.303, 7.219, 0.599], [4.393, 3.301, 8.978], [0.115, 1.427, 5.119], [8.47, 5.908, 9.13], [6.844, 4.339, 7.047], [1.321, 9.24, 9.082], [0.987, 9.084, 4.109], [3.785, 9.948, 10.382]], "Hf": [[5.071, 6.463, 7.935], [1.374, 5.503, 8.724], [7.169, 9.09, 8.375], [2.707, 5.879, 5.2], [4.484, 2.329, 1.807], [8.378, 1.363, 2.343], [7.45, 3.689, 4.265], [3.484, 7.856, 2.75], [8.825, 5.704, 2.018], [10.221, 4.853, 5.436], [1.429, 0.935, 1.791], [7.964, 10.404, 5.415], [4.436, 0.132, 7.52], [1.937, 4.893, 2.055], [7.015, 3.689, 0.088], [2.386, 2.644, 6.784]], "O": [[3.32, 3.907, 5.384], [6.758, 8.385, 5.043], [9.372, 6.809, 5.602], [7.757, 1.666, 4.278], [2.212, 7.814, 4.429], [0.068, 0.054, 8.814], [4.601, 1.443, 3.629], [1.379, 7.59, 9.874], [3.685, 5.774, 3.176], [2.691, 3.953, 8.279], [7.898, 3.411, 2.185], [6.407, 1.477, 1.226], [5.402, 10.179, 9.538], [4.817, 3.677, 0.292], [0.176, 4.006, 9.054], [4.408, 6.771, 5.838], [6.657, 5.608, 4.194], [3.781, 9.577, 5.938], [5.417, 8.479, 7.516], [2.507, 2.874, 2.145], [6.72, 5.549, 1.334], [8.612, 2.329, 10.485], [9.147, 4.806, 3.778], [5.349, 3.713, 3.204], [0.653, 3.066, 5.616], [8.761, 4.949, 0.112], [2.469, 5.372, 0.111], [0.794, 8.693, 7.388], [6.476, 0.098, 6.807], [7.958, 0.108, 9.382], [5.16, 4.479, 7.871], [7.851, 9.948, 3.299], [6.082, 3.298, 5.752], [9.548, 7.391, 0.993], [9.874, 6.479, 8.317], [10.369, 1.449, 3.278], [1.258, 5.688, 6.598], [2.238, 10.317, 3.543], [6.109, 2.38, 9.182], [3.465, 0.77, 0.994], [1.315, 9.775, 0.512], [10.269, 9.819, 5.149], [4.982, 6.736, 10.019], [3.011, 9.721, 8.82], [3.141, 6.664, 8.352], [7.041, 8.69, 1.286], [1.834, 7.029, 1.913], [1.369, 0.872, 6.415], [3.899, 1.496, 5.884], [0.418, 1.891, 0.395], [3.671, 8.447, 0.782], [8.415, 4.098, 6.073], [6.899, 6.192, 6.763], [0.09, 8.889, 2.64], [8.68, 8.975, 7.097], [3.672, 1.782, 8.349], [8.138, 7.38, 3.167], [9.279, 1.081, 6.367], [0.091, 4.483, 1.543], [1.206, 5.239, 3.97], [7.49, 4.51, 8.714], [7.371, 7.321, 9.435], [4.81, 9.209, 3.752], [5.426, 7.255, 2.404], [9.177, 10.429, 1.141]]}}, "run_times": ["melt and quench on the learned potential PET-MAD-S 1.6 (with VASP's single points, to correct its pressure), 6 runs (98 to 103 atoms): 3,784 to 7,828 s each on 4 vCPUs (AMD EPYC, Intel Xeon).", "r²SCAN+rVV10 relaxation in VASP, 6 runs (98 to 103 atoms): 271 to 501 s each on 16 vCPUs (AMD EPYC, Intel Xeon).", "r²SCAN response to a field in VASP, 4 runs (98 to 103 atoms): 561 to 1,178 s each on 16 vCPUs (AMD EPYC, Intel Xeon).", "r²SCAN+rVV10 force constants in VASP, 4 runs (98 to 103 atoms): 448 to 1,754 s each on 16 vCPUs (AMD EPYC, Intel Xeon).", "r²SCAN+rVV10 elastic constants in VASP, 6 runs (98 to 103 atoms): 734 to 1,815 s each on 16 vCPUs (AMD EPYC, Intel Xeon).", "HSE06 levels in VASP, 4 runs (98 to 103 atoms): 117 to 179 s each on 16 vCPUs (AMD EPYC, Intel Xeon).", "r²SCAN optical spectrum in VASP, 4 runs (98 to 103 atoms): 405 to 688 s each on 16 vCPUs (AMD EPYC)."]}